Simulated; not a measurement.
{"formula": "Sr2CoIrO6", "space_group": "P-1", "property": "infrared spectrum", "method": {"name": "r²SCAN+U (U = 2.3 eV on Co), from the harmonic vibrations at Γ and the Born charges, with those charges from Berry phases, and with the electronic permittivity in HSE06", "program": "dft", "known_error": "In our tests of r²SCAN on 200 measured infrared and Raman lines of 41 crystals, half of the frequencies were within 1.6% and nine in ten within 7%, soft ones worst, but no intensity was compared with a measurement; none of those tests was on a magnet."}, "notes": ["In our tests HSE06's electronic permittivity was 5% below the measured one in MnO, and 7 to 25% below PBEsol+U's in four oxides.", "By symmetry, the optical modes are 24Ag, seen in Raman spectra alone; and 33Au, seen in infrared spectra alone.", "Only a few kinds of bond are examined in naming a mode's motion, so it may also stretch others.", "The lines are at their harmonic, transverse frequencies. Stability away from Γ wasn't calculated. Intensities are areas, averaged over directions and for a mole of the formula as it's written. A relative one has the largest as 100, and is null where symmetry forbids the line. Only the main shares of the kinetic energy are given.", "The values leave out spin–orbit coupling.", "The remaining notes are on the crystal's structure and ground state.", "With spin–orbit coupling a gap in r²SCAN+U is usually too narrow, so it needn't be nearer the real one than the gap without.", "The magnetic orders were compared without spin–orbit coupling, which is strong on Ir, and can change which is lowest.", "r²SCAN+U can choose the wrong magnetic order, or give one to a crystal that really has none.", "With a U, an order of the d orbitals can distort a crystal far more than it really does."], "caution": "The crystal's structure or ground state is in some doubt; see the notes after the results.", "values": {"infrared_active_lines": 33, "strongest_line_cm-1": 608, "its_intensity_km_per_mol": 1518, "total_intensity_km_per_mol": 10004, "highest_polar_longitudinal_frequency_cm-1": 739, "lines": [{"frequency_cm-1": 61, "symmetry": "Ag", "relative_intensity": null, "raman_active": true, "kinetic_energy": "O 52%, Sr 48%"}, {"frequency_cm-1": 89, "symmetry": "Au", "relative_intensity": 0, "raman_active": false, "kinetic_energy": "Sr 61%, Ir 26%"}, {"frequency_cm-1": 91, "symmetry": "Ag", "relative_intensity": null, "raman_active": true, "kinetic_energy": "O 60%, Sr 40%"}, {"frequency_cm-1": 98, "symmetry": "Au", "relative_intensity": 1, "raman_active": false, "kinetic_energy": "Sr 49%, Ir 41%"}, {"frequency_cm-1": 107, "symmetry": "Ag", "relative_intensity": null, "raman_active": true, "kinetic_energy": "O 65%, Sr 35%"}, {"frequency_cm-1": 107, "symmetry": "Au", "relative_intensity": 1, "raman_active": false, "kinetic_energy": "Sr 73%, Ir 21%"}, {"frequency_cm-1": 110, "symmetry": "Ag", "relative_intensity": null, "raman_active": true, "kinetic_energy": "O 57%, Sr 43%"}, {"frequency_cm-1": 117, "symmetry": "Ag", "relative_intensity": null, "raman_active": true, "kinetic_energy": "Sr 59%, O 41%"}, {"frequency_cm-1": 120, "symmetry": "Au", "relative_intensity": 2, "raman_active": false, "kinetic_energy": "Sr 37%, Ir 26%, Co 23%"}, {"frequency_cm-1": 129, "symmetry": "Au", "relative_intensity": 5, "raman_active": false, "kinetic_energy": "Sr 42%, Ir 28%, Co 17%"}, {"frequency_cm-1": 138, "symmetry": "Au", "relative_intensity": 4, "raman_active": false, "kinetic_energy": "Ir 43%, Sr 33%"}, {"frequency_cm-1": 141, "symmetry": "Ag", "relative_intensity": null, "raman_active": true, "kinetic_energy": "Sr 97%"}, {"frequency_cm-1": 142, "symmetry": "Au", "relative_intensity": 11, "raman_active": false, "kinetic_energy": "Sr 61%, Ir 25%"}, {"frequency_cm-1": 144, "symmetry": "Ag", "relative_intensity": null, "raman_active": true, "kinetic_energy": "Sr 87%"}, {"frequency_cm-1": 144, "symmetry": "Au", "relative_intensity": 3, "raman_active": false, "kinetic_energy": "Sr 39%, Ir 37%, Co 17%"}, {"frequency_cm-1": 150, "symmetry": "Au", "relative_intensity": 9, "raman_active": false, "kinetic_energy": "Sr 62%, Ir 21%"}, {"frequency_cm-1": 156, "symmetry": "Ag", "relative_intensity": null, "raman_active": true, "kinetic_energy": "Sr 82%, O 18%"}, {"frequency_cm-1": 160, "symmetry": "Ag", "relative_intensity": null, "raman_active": true, "kinetic_energy": "Sr 84%, O 16%"}, {"frequency_cm-1": 200, "symmetry": "Au", "relative_intensity": 21, "raman_active": false, "kinetic_energy": "Co 55%, O 40%"}, {"frequency_cm-1": 204, "symmetry": "Au", "relative_intensity": 9, "raman_active": false, "kinetic_energy": "Co 73%, O 17%"}, {"frequency_cm-1": 205, "symmetry": "Ag", "relative_intensity": null, "raman_active": true, "kinetic_energy": "O 91%"}, {"frequency_cm-1": 211, "symmetry": "Au", "relative_intensity": 14, "raman_active": false, "kinetic_energy": "Co 77%"}, {"frequency_cm-1": 214, "symmetry": "Au", "relative_intensity": 7, "raman_active": false, "kinetic_energy": "Co 68%"}, {"frequency_cm-1": 220, "symmetry": "Ag", "relative_intensity": null, "raman_active": true, "kinetic_energy": "O 96%"}, {"frequency_cm-1": 230, "symmetry": "Au", "relative_intensity": 17, "raman_active": false, "kinetic_energy": "Co 76%"}, {"frequency_cm-1": 233, "symmetry": "Au", "relative_intensity": 2, "raman_active": false, "kinetic_energy": "Co 64%"}, {"frequency_cm-1": 256, "symmetry": "Au", "relative_intensity": 0, "raman_active": false, "kinetic_energy": "O 57%, Co 28%"}, {"frequency_cm-1": 258, "symmetry": "Ag", "relative_intensity": null, "raman_active": true, "kinetic_energy": "O 90%"}, {"frequency_cm-1": 270, "symmetry": "Au", "relative_intensity": 4, "raman_active": false, "kinetic_energy": "O 82%"}, {"frequency_cm-1": 297, "symmetry": "Au", "relative_intensity": 3, "raman_active": false, "kinetic_energy": "O 96%"}, {"frequency_cm-1": 302, "symmetry": "Au", "relative_intensity": 5, "raman_active": false, "kinetic_energy": "O 91%"}, {"frequency_cm-1": 324, "symmetry": "Au", "relative_intensity": 9, "raman_active": false, "kinetic_energy": "O 91%"}, {"frequency_cm-1": 329, "symmetry": "Ag", "relative_intensity": null, "raman_active": true, "kinetic_energy": "O 100%"}, {"frequency_cm-1": 333, "symmetry": "Au", "relative_intensity": 25, "raman_active": false, "kinetic_energy": "O 86%"}, {"frequency_cm-1": 336, "symmetry": "Au", "relative_intensity": 47, "raman_active": false, "kinetic_energy": "O 75%, Ir 22%"}, {"frequency_cm-1": 345, "symmetry": "Au", "relative_intensity": 35, "raman_active": false, "kinetic_energy": "O 86%"}, {"frequency_cm-1": 351, "symmetry": "Ag", "relative_intensity": null, "raman_active": true, "kinetic_energy": "O 99%"}, {"frequency_cm-1": 356, "symmetry": "Au", "relative_intensity": 61, "raman_active": false, "kinetic_energy": "O 77%, Ir 21%"}, {"frequency_cm-1": 370, "symmetry": "Au", "relative_intensity": 10, "raman_active": false, "kinetic_energy": "O 79%, Ir 17%"}, {"frequency_cm-1": 382, "symmetry": "Au", "relative_intensity": 3, "raman_active": false, "kinetic_energy": "O 84%"}, {"frequency_cm-1": 383, "symmetry": "Ag", "relative_intensity": null, "raman_active": true, "kinetic_energy": "O 100%"}, {"frequency_cm-1": 395, "symmetry": "Ag", "relative_intensity": null, "raman_active": true, "kinetic_energy": "O 100%"}, {"frequency_cm-1": 401, "symmetry": "Ag", "relative_intensity": null, "raman_active": true, "kinetic_energy": "O 100%"}, {"frequency_cm-1": 418, "symmetry": "Au", "relative_intensity": 3, "raman_active": false, "kinetic_energy": "O 89%"}, {"frequency_cm-1": 427, "symmetry": "Ag", "relative_intensity": null, "raman_active": true, "kinetic_energy": "O 100%"}, {"frequency_cm-1": 541, "symmetry": "Ag", "relative_intensity": null, "raman_active": true, "kinetic_energy": "O 100%", "motion": "stretches Ir–O and Co–O"}, {"frequency_cm-1": 565, "symmetry": "Ag", "relative_intensity": null, "raman_active": true, "kinetic_energy": "O 100%", "motion": "stretches Ir–O and Co–O"}, {"frequency_cm-1": 570, "symmetry": "Ag", "relative_intensity": null, "raman_active": true, "kinetic_energy": "O 100%", "motion": "stretches Ir–O and Co–O"}, {"frequency_cm-1": 602, "symmetry": "Au", "relative_intensity": 49, "raman_active": false, "kinetic_energy": "O 93%", "motion": "stretches Ir–O and Co–O"}, {"frequency_cm-1": 608, "symmetry": "Au", "relative_intensity": 100, "raman_active": false, "kinetic_energy": "O 94%", "motion": "stretches Ir–O and Co–O"}, {"frequency_cm-1": 612, "symmetry": "Au", "relative_intensity": 54, "raman_active": false, "kinetic_energy": "O 93%", "motion": "stretches Ir–O and Co–O"}, {"frequency_cm-1": 614, "symmetry": "Au", "relative_intensity": 43, "raman_active": false, "kinetic_energy": "O 92%", "motion": "stretches Ir–O and Co–O"}, {"frequency_cm-1": 622, "symmetry": "Au", "relative_intensity": 52, "raman_active": false, "kinetic_energy": "O 92%", "motion": "stretches Ir–O and Co–O"}, {"frequency_cm-1": 626, "symmetry": "Au", "relative_intensity": 49, "raman_active": false, "kinetic_energy": "O 93%", "motion": "stretches Ir–O and Co–O"}, {"frequency_cm-1": 668, "symmetry": "Ag", "relative_intensity": null, "raman_active": true, "kinetic_energy": "O 100%", "motion": "stretches Ir–O and Co–O"}, {"frequency_cm-1": 710, "symmetry": "Ag", "relative_intensity": null, "raman_active": true, "kinetic_energy": "O 100%", "motion": "stretches Ir–O and Co–O"}, {"frequency_cm-1": 733, "symmetry": "Ag", "relative_intensity": null, "raman_active": true, "kinetic_energy": "O 100%", "motion": "stretches Ir–O and Co–O"}]}, "structure": {"cell": {"a": 5.568, "b": 5.59, "c": 7.917, "alpha": 89.93, "beta": 89.9, "gamma": 89.52}, "sites": [["Sr", "2i", 0.0192, 0.5038, 0.7507], ["Sr", "2i", 0.4791, 0.003, 0.2489], ["Co", "1a", 0, 0, 0], ["Co", "1h", 0.5, 0.5, 0.5], ["Ir", "1b", 0, 0, 0.5], ["Ir", "1e", 0.5, 0.5, 0], ["O", "2i", 0.013, 0.9498, 0.2586], ["O", "2i", 0.213, 0.2684, 0.4776], ["O", "2i", 0.2341, 0.2823, 0.0214], ["O", "2i", 0.273, 0.788, 0.5311], ["O", "2i", 0.2808, 0.7651, 0.9687], ["O", "2i", 0.494, 0.5492, 0.2415]], "relaxed_in": "r²SCAN+U (U = 2.3 eV on Co)", "starting_structure": "a calculated one from the Alexandria database"}, "ground_state": {"method": "r²SCAN+U", "program": "dft", "energy_above_hull_meV_per_atom": 0, "magnetic_order": "antiferromagnetic"}, "notes_on_the_results": {"notes": ["The Born charges, as means over directions and each element's atoms, are 2.56 for Sr, 2.78 for Co, 7.09 for Ir and −2.50 for O. A line's dipole needn't follow from the mean Born charges, since their principal values run from 2.15 to 3.56 for Co and from −4.30 to −1.45 for O.", "The remaining notes are on the crystal's structure and ground state.", "The crystal's relaxation began in space group P2_1/c with 20 atoms in the primitive cell, and didn't keep that symmetry.", "The ground state's band edges weren't searched for again with spin–orbit coupling, so its gap with that may be too wide.", "The crystal has moments on Ir, which has no U, and in our tests on such compounds the gap in r²SCAN+U was typically a third of HSE06's."]}, "run_times": {"this_property": ["r²SCAN+U finite-difference Γ-point phonons with their ground state (40 atoms, 90 k-points, spin-polarised): 3.7 h on 16 vCPUs (Intel Xeon).", "r²SCAN+U single point with Berry-phase polarisation, 61 runs (40 atoms, 5×5×5 k-mesh, spin-polarised): 91 s to 10 min each on 16 vCPUs, summing to 6.4 h.", "HSE06 single point, with its SCF unconverged (40 atoms, 16 k-points, spin-polarised): 3.6 min on 16 vCPUs (AMD EPYC).", "HSE06 single point (40 atoms, 16 k-points, spin-polarised): 2.1 h on 16 vCPUs (Intel Xeon).", "HSE06 DFPT permittivity and Born charges with their ground state (40 atoms, 16 k-points, further k-points of its own for the field's response, spin-polarised): 51 min on 32 vCPUs (Intel Xeon).", "Together these used 224 vCPU-hours."]}}